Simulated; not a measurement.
{"formula": "MgPd5In2", "space_group": "I4/mmm", "property": "orbital make-up of the electronic states", "method": {"name": "r²SCAN, with Löwdin's projections of the states", "program": "our DFT code", "known_error": "In our tests on 61 crystals, our DFT code and VASP agreed within 0.05 eV on a centre and 1 point on a share nine times in ten, but another choice of orbitals often changes a share by 10 to 60% of itself, and typically moves a centre by 0.1 eV, or by 0.3 for an early metal's d and 0.7 for a metal's p."}, "notes": ["Our DFT code projects the states on free atoms' orbitals, made orthogonal by Löwdin's method, and our own script averages over energy, so counts and shares are approximate.", "A shell's centre is the mean energy of the middle 80% of its filled states, over all its element's atoms, and its marks are the means around their 10% and 90% points. Its count includes its share of the bonds, so a formally empty shell has one too.", "Energies are from the Fermi level, and states are counted down to −12 eV, or −17 for In 5s and In 5p. A shell may have gaps between its marks, so its centre is a mean and needn't be a level. Weight in a distant band can pull a mark far out, and the centre too.", "Densities of states are of both spins, and are converged to about 5%, except beside narrow peaks and in dips. Those at the Fermi level are averaged over about 0.1 eV, so beside a steep edge they take in its tail.", "The rest of the states lies in shells that aren't named, such as most elements' outer s, or in no orbital, as between the atoms. Most metals' empty p shells aren't projected on, so their neighbours' counts and shares take in part of that weight.", "These states are calculated without spin–orbit coupling, which would split In 5p."], "structure": {"cell": {"a": 4.681, "c": 11.946}, "sites": [["Mg", "2a", 0, 0, 0], ["Pd", "2b", 0, 0, 0.5], ["Pd", "8g", 0, 0.5, 0.1247], ["In", "4e", 0, 0, 0.2573]], "relaxed_in": "r²SCAN", "starting_structure": "a calculated one from the Alexandria database"}, "values": {"filled_shells": {"Pd 4d": {"electrons_per_atom": 9.4, "centre_eV": -2.99, "lower_mark_eV": -4.6, "upper_mark_eV": -1.3}, "In 5s": {"electrons_per_atom": 1.1, "centre_eV": -6.61, "lower_mark_eV": -8.8, "upper_mark_eV": -2.1}, "In 5p": {"electrons_per_atom": 2.1, "centre_eV": -3.83, "lower_mark_eV": -7.0, "upper_mark_eV": -0.7}}, "states_at_the_fermi_level_per_eV_per_atom": 0.33, "mean_states_per_eV_per_atom_in_ranges_from_the_fermi_level": {"−1.5 to 0 eV": 0.75, "−0.3 to 0 eV": 0.33, "0 to 0.3 eV": 0.37, "0 to 1.5 eV": 0.33}, "shares_at_the_fermi_level_percent": {"Pd 4d": 44, "In 5p": 26, "In 5s": 5, "the rest": 25}, "states_at_the_fermi_level_per_eV_per_atom_of_its_element": {"Pd 4d": 0.23, "In 5s": 0.072, "In 5p": 0.34}}, "ground_state": {"method": "r²SCAN", "program": "our DFT code", "energy_above_hull_meV_per_atom": 63, "magnetic_order": "none"}, "notes_on_the_results": {"notes": ["Within 1.5 eV of the Fermi level the density of states, per eV and atom and averaged over about 0.1 eV, is highest (2.47) at −1.45 eV. It stays above half of that from −1.58 to −1.27 eV, which reaches beyond those 1.5 eV. Within 1.5 eV of the Fermi level it is lowest (0.28) at the upper end of that range."]}, "run_times": {"this_property": ["Our DFT code, r²SCAN single point with density of states (8 atoms, 8×8×8 k-mesh, 15×15×15 k-mesh for the density of states): 27 s on 16 vCPUs (Intel Xeon)."]}}